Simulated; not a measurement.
{"formula": "As2Se5", "space_group": "Fdd2", "property": "phonon spectrum", "method": {"name": "harmonic phonons by finite displacements in r²SCAN+rVV10", "program": "Our DFT code for the forces and phonopy 4.13 for the interpolation, with our own scripts for the force constants and sums", "known_error": "In our tests of r²SCAN, 11 of 136 crystals with a measured structure had an imaginary mode, and in 7 crystals whose lowest mode was at 20i to 73i cm⁻¹, VASP's lay within 9 cm⁻¹ of it."}, "notes": ["The LO–TO splitting is from Born charges and ε∞ found by perturbation theory in our DFT code with r²SCAN.", "The optical frequencies at Γ are without the shift of the longitudinal modes.", "The zone's boundary is listed only where a wave doubles the cell.", "A negative frequency is an imaginary one.", "Wavevectors q are in the reciprocal axes of the conventional cell. After ≡ comes the shortest equivalent one.", "The remaining notes are on the crystal's structure and ground state.", "The gap in r²SCAN+rVV10 is typically 20 to 30% too narrow, by our tests."], "caution": "Some of these results are doubtful; see the notes after them.", "values": {"has_imaginary_modes": true, "most_imaginary_frequency_cm-1": -9, "most_imaginary_at": "q = (0, 0, 2/3)", "highest_frequency_cm-1": 301, "optical_frequencies_at_gamma_cm-1": [27, 29, 32, 37, 39, 42, 48, 49, 50, 72, 72, 73, 75, 79, 90, 93, 94, 97, 100, 115, 122, 125, 125, 221, 226, 227, 232, 240, 243, 250, 253, 264, 264, 266, 269, 270, 270, 297, 299], "highest_longitudinal_frequency_at_gamma_cm-1": 301, "frequencies_at_zone_boundary_cm-1": {"q = (1/2, 1/2, 1/2)": [4, 9, 16, 26, 31, 32, 39, 40, 46, 50, 53, 58, 64, 72, 74, 81, 84, 86, 92, 96, 101, 113, 114, 122, 125, 127, 220, 224, 227, 238, 239, 247, 249, 252, 264, 267, 267, 268, 271, 275, 275, 300], "q = (0, 0, 1) ≡ (1, 1, 0)": [16, 16, 28, 28, 30, 30, 40, 40, 48, 48, 59, 59, 64, 64, 79, 79, 86, 86, 97, 97, 109, 109, 120, 120, 126, 126, 220, 220, 234, 234, 245, 245, 248, 248, 267, 267, 268, 268, 275, 275, 276, 276], "q = (0, 1, 0)": [18, 18, 20, 20, 26, 26, 35, 35, 45, 45, 52, 52, 70, 70, 75, 75, 87, 87, 91, 91, 98, 98, 121, 121, 124, 124, 227, 227, 232, 232, 241, 241, 252, 252, 264, 264, 267, 267, 272, 272, 298, 298], "q = (1, 0, 0)": [21, 21, 23, 23, 31, 31, 40, 40, 47, 47, 55, 55, 72, 72, 76, 76, 86, 86, 98, 98, 111, 111, 118, 118, 127, 127, 220, 220, 234, 234, 245, 245, 249, 249, 266, 266, 270, 270, 273, 273, 276, 276]}, "dispersion_cm-1": {"(ζ, 0, 0)": {"ζ = 0": [0, 0, 0, 27, 29, 32, 37, 39, 42, 49, 49, 50, 72, 72, 73, 75, 79, 90, 93, 94, 97, 100, 115, 122, 125, 125, 221, 227, 229, 238, 240, 243, 250, 253, 264, 264, 266, 269, 270, 271, 298, 299], "ζ = 1/2*": [12, 17, 23, 24, 33, 33, 34, 43, 47, 51, 60, 60, 63, 66, 72, 73, 77, 90, 91, 101, 101, 105, 116, 122, 125, 128, 220, 224, 233, 237, 239, 245, 249, 252, 264, 265, 266, 270, 271, 271, 289, 291], "ζ = 1": [21, 21, 23, 23, 31, 31, 40, 40, 47, 47, 55, 55, 72, 72, 76, 76, 86, 86, 98, 98, 111, 111, 118, 118, 127, 127, 220, 220, 234, 234, 245, 245, 249, 249, 266, 266, 270, 270, 273, 273, 276, 276]}, "(0, ζ, 0)": {"ζ = 0": [0, 0, 0, 27, 29, 32, 37, 39, 42, 48, 49, 50, 72, 72, 73, 75, 80, 90, 93, 94, 98, 100, 115, 122, 125, 125, 226, 227, 232, 233, 240, 243, 250, 253, 264, 265, 266, 269, 270, 273, 297, 299], "ζ = 1/2*": [10, 10, 13, 25, 27, 33, 34, 37, 43, 47, 51, 51, 69, 71, 73, 78, 81, 90, 92, 94, 98, 98, 117, 123, 124, 125, 227, 227, 232, 232, 240, 243, 251, 253, 264, 265, 266, 268, 271, 273, 297, 298], "ζ = 1": [18, 18, 20, 20, 26, 26, 35, 35, 45, 45, 52, 52, 70, 70, 75, 75, 87, 87, 91, 91, 98, 98, 121, 121, 124, 124, 227, 227, 232, 232, 241, 241, 252, 252, 264, 264, 267, 267, 272, 272, 298, 298]}, "(0, 0, ζ)": {"ζ = 0": [0, 0, 0, 27, 29, 33, 37, 39, 42, 48, 49, 50, 72, 72, 73, 75, 79, 90, 93, 94, 97, 100, 115, 122, 125, 125, 221, 226, 230, 232, 240, 246, 250, 253, 264, 264, 266, 269, 270, 270, 297, 301], "ζ = 1/2*": [-17, -8, 25, 28, 29, 35, 41, 49, 50, 51, 60, 60, 60, 67, 69, 70, 83, 92, 93, 96, 98, 111, 113, 125, 127, 127, 220, 224, 231, 235, 238, 246, 249, 252, 263, 265, 268, 268, 271, 272, 289, 291], "ζ = 7/12*": [-17, -9, 26, 27, 30, 36, 41, 49, 50, 50, 61, 63, 65, 66, 68, 69, 83, 94, 94, 96, 97, 113, 113, 126, 127, 127, 219, 223, 231, 237, 237, 246, 249, 252, 263, 265, 268, 269, 271, 273, 287, 289], "ζ = 1": [16, 16, 28, 28, 30, 30, 40, 40, 48, 48, 59, 59, 64, 64, 79, 79, 86, 86, 97, 97, 109, 109, 120, 120, 126, 126, 220, 220, 234, 234, 245, 245, 248, 248, 267, 267, 268, 268, 275, 275, 276, 276]}}, "density_of_states": {"bin_width_cm-1": 20, "percent_of_modes": [5, 11, 11, 11, 10, 6, 7, 0, 0, 0, 1, 10, 8, 15, 4, 0], "percent_imaginary": 0.6}, "mean_frequency_cm-1": null, "zero_point_energy_meV_per_atom": null, "vibrational_entropy_J_per_K_mol_atoms": null, "isochoric_heat_capacity_J_per_K_mol_atoms": null}, "structure": {"cell": {"a": 11.791, "b": 21.686, "c": 6.703}, "sites": [["As", "16b", 0.1293, 0.1135, 0], ["Se", "8a", 0, 0, 0.2806], ["Se", "16b", 0.0682, 0.1075, 0.6579], ["Se", "16b", 0.0903, 0.2555, 0.3228]], "relaxed_in": "r²SCAN+rVV10", "starting_structure": "a calculated one from the Open Quantum Materials Database"}, "ground_state": {"method": "r²SCAN+rVV10", "program": "our DFT code", "energy_above_hull_meV_per_atom": 56, "magnetic_order": "none"}, "notes_on_the_results": {"notes": ["The force constants are from frozen waves at 5 distinct wavevectors, on a superlattice that is at least 13 Å across. One more wave was calculated, where the interpolation was imaginary.", "There are imaginary modes at 1 of the 6 wavevectors that were calculated. The lowest calculated mode is 9i cm⁻¹ at q = (0, 0, 2/3). It has 70% of its kinetic energy on Se and 30% on As. Se moves furthest. So the crystal would probably distort at 0 K, unless zero-point motion prevents it. Heat can make such a structure stable, which harmonic phonons can't show.", "The sums over the modes don't count as values, since they need every mode to be real. With every imaginary mode, which is 0.6% of all, taken as a real one of the same size, the sums over the zone give a mean frequency of 139 cm⁻¹, a zero-point energy of 25.9 meV per atom, and at 298 K an entropy of 44.0 and a heat capacity of 23.6 J/(K·mol of atoms). The lowest gap in the spectrum runs from 128 to 219 cm⁻¹.", "The dispersion's lines are in the reciprocal axes of the conventional cell, and run from Γ up to the wave that doubles the primitive cell. A point with * is interpolated, which is least sure for the lowest branches, and can make a real mode imaginary. At ζ = 0 the longitudinal modes have their shift for that direction. A mode with * that lies below the lowest calculated one may be the interpolation's own error. Here the interpolation may well make the lowest modes too soft.", "The remaining notes are on the crystal's structure and ground state.", "Another structure of this formula, one built by analogy with a form of P₂Se₅, in space group P2_1/c, made of separate As₂Se₅ molecules, lies 9 meV per atom below the crystal."]}, "run_times": {"this_property": ["Our DFT code, r²SCAN+rVV10 single point, 74 runs: from 67 s (14 atoms, 96 k-points) to 12 min (42 atoms, 3×3×3 k-mesh) on 4 vCPUs, summing to 4.8 h.", "Our DFT code, r²SCAN+rVV10 single point, 35 runs: from 27 s (14 atoms, 96 k-points) to 2.1 min (42 atoms, 3×3×3 k-mesh) on 16 vCPUs, summing to 33 min.", "Our DFT code, r²SCAN+rVV10 single point, 14 runs: from 4 s (28 atoms, 48 k-points) to 5 s (42 atoms, 3×3×3 k-mesh) on one H100 GPU, summing to 57 s.", "Our DFT code, r²SCAN DFPT permittivity and Born charges with their ground state (14 atoms, 48 k-points, further k-points of its own for the field's response): 3.4 min on 4 vCPUs (Intel Xeon).", "phonopy, phonon spectrum and thermal properties from given force constants (14 atoms): 3 s on 4 vCPUs (AMD EPYC).", "phonopy, phonon density of states from given force constants (14 atoms): 5 s on 4 vCPUs (AMD EPYC).", "phonopy, phonon dispersion from given force constants (14 atoms): 2 s on 4 vCPUs (AMD EPYC).", "Together these used 28 vCPU-hours and 57 s of an H100."]}}